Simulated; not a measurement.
{"formula": "ScCoCuGa", "space_group": "F-43m", "property": "magnetic ground state among collinear orders", "method": {"name": "r²SCAN", "program": "dft", "known_error": "On metals of V to Ni other than oxides and halides in our tests, it told rightly whether a magnet has a net moment or is an antiferromagnet in 82 of 96, made strong magnets' net moments 14% too large on average, and gave moments to 13 of 22 that have no magnetic order. Its competing phases and elements may have used any of our builds. Put on one zero, their energies agreed within 0.13 meV per atom in nine of ten, but about one magnetic run in fifty ended in another state."}, "notes": ["The moments are spins alone, and a site's is that within a sphere whose radius is about 0.4 of its atom's shortest bond.", "r²SCAN puts the magnetic metals Cr, Fe and Co too low in energy beside many of their compounds, so one that has been made can seem unstable, most of all where that element is among its competing phases.", "Plain r²SCAN's moments in the antiferromagnetic metals that we tested were about right where the measured ones are large, but 1 to 2 μB too high where those are about 2 μB or less. Plain r²SCAN also gives moments, small or large, to many metals that have no magnetic order."], "caution": "Some of these results are doubtful; see the notes after them.", "values": {"magnetic_order": "antiferromagnetic", "kind_of_order_is_decided_in_this_method": true, "net_moment_μB_per_formula_unit": 0.0, "site_moments_μB": {"Co": [1.62, -1.62]}, "list_of_orders": [{"order": "the ground state's order (spins opposed in 2/3 of the Co–Co pairs at 4.32 Å and none at 6.11 Å)", "energy_meV_per_magnetic_atom": -36}, {"order": "spins opposed in 2/3 of the Co–Co pairs at 4.32 Å and 1/3 at 6.11 Å", "energy_meV_per_magnetic_atom": -28}, {"order": "spins opposed in half of the Co–Co pairs at 4.32 Å and all at 6.11 Å", "energy_meV_per_magnetic_atom": -1.2}, {"order": "parallel spins", "energy_meV_per_magnetic_atom": 0}]}, "structure": {"cell": {"a": 6.107}, "sites": [["Sc", "4a", 0, 0, 0], ["Co", "4c", 0.25, 0.25, 0.25], ["Cu", "4d", 0.75, 0.75, 0.75], ["Ga", "4b", 0.5, 0.5, 0.5]], "relaxed_in": "r²SCAN", "starting_structure": "a calculated one from the Open Quantum Materials Database"}, "ground_state": {"method": "r²SCAN", "program": "dft", "energy_above_hull_meV_per_atom": 72}, "notes_on_the_results": {"notes": ["By their coarse meshes of k-points, the list's energies can be several meV off.", "Spins are opposed in 2/3 of the Co–Co pairs at 4.32 Å and in none at 6.11 Å. The spins form alternating (100) layers, 3.1 Å apart.", "This is the lowest state found from five collinear starts. The list's distances and energies, per Co, are from rougher runs with fewer k-points, on the structure relaxed from parallel spins. With the full k-points, and relaxed only where that promised a gain, this state lies 29 meV per Co below parallel spins. Relaxing this order promised next to no gain, so its structure is the one to which the parallel start relaxed. The list leaves out the state without moments, which lies at +340."]}}